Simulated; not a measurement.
{"formula": "Ag2HgIBr3", "space_group": "Cm", "property": "Bader charges", "method": {"name": "r²SCAN+rVV10, with Bader's analysis of the density", "program": "our DFT code", "known_error": "In our tests on over 100 crystals, our DFT code's and VASP's mean charges of an element differed by 0.01 e in the median, and by about 0.3 e at most, in perchlorates, where our DFT code's match a calculation with all the electrons."}, "notes": ["Sites are numbered by element in the order of the structure's list, and are given only where an element's atoms differ by 0.05 e or more.", "A Bader charge is not an oxidation state: in a salt it's usually smaller, and in an alloy it also counts how the atoms share the space.", "Our own script averages the atoms' charges, and gives any maximum of the density on a bond between two like atoms of a non-metal or metalloid to those atoms.", "The values leave out spin–orbit coupling.", "The remaining notes are on the crystal's structure and ground state.", "r²SCAN+rVV10 puts Cu's and Ag's filled d levels too high, so such a compound's gap is typically 1 to 2 eV too narrow, and can close."], "caution": "The crystal's structure or ground state is in some doubt; see the notes after the results.", "structure": {"cell": {"a": 14.117, "b": 4.303, "c": 7.018, "beta": 112.31}, "sites": [["Ag", "2a", 0, 0, 0], ["Ag", "2a", 0.2569, 0, 0.2447], ["Hg", "2a", 0.5274, 0, 0.547], ["I", "2a", 0.3798, 0, 0.7092], ["Br", "2a", 0.1455, 0, 0.8212], ["Br", "2a", 0.6262, 0, 0.3016], ["Br", "2a", 0.882, 0, 0.2272]], "relaxed_in": "r²SCAN+rVV10", "starting_structure": "a calculated one from the Open Quantum Materials Database"}, "values": {"mean_charges_e": {"Ag": 0.49, "Hg": 0.64, "I": -0.19, "Br": -0.48}, "charges_of_unlike_sites_e": {"Br1": -0.49, "Br2": -0.42, "Br3": -0.53}, "mean_basin_volumes_Å3": {"Ag": 20.0, "Hg": 22.9, "I": 38.8, "Br": 31.8}}, "ground_state": {"method": "r²SCAN+rVV10", "program": "our DFT code", "energy_above_hull_meV_per_atom": 21, "magnetic_order": "none"}, "notes_on_the_results": {"notes": ["The remaining notes are on the crystal's structure and ground state.", "The crystal's relaxation moved far from the starting structure.", "The crystal's relaxation began in space group P1 with 7 atoms in the primitive cell, and ended within 0.03 Å of the higher symmetry of space group Cm."]}, "run_times": {"this_property": ["Our DFT code, r²SCAN+rVV10 single point with Bader charges (7 atoms, 210 k-points): 9 s on 16 vCPUs (AMD EPYC)."]}}